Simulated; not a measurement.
{"formula": "CuS", "space_group": "P6_3/mmc", "property": "an insulator's band gap by Slater's half-occupation idea, a semilocal stand-in for GW", "method": {"name": "the DFT-1/2 method, starting from the crystal as relaxed in r²SCAN", "program": "VASP 6.6.1; Quantum ESPRESSO 7.5 for the free atoms' tabulated potentials", "run_in": "PBEsol-1/2", "in_general": "Ferreira, Marques and Teles's method (2008) adds to PBEsol the change in an atom's potential on losing half an electron, cut off to give the widest gap. It is self-consistent, without spin–orbit coupling. Quantum ESPRESSO's atomic code gives that change in the potential, and VASP the levels. Our own scripts trim the change, add it to the PAW data, choose the shells and radii, and find the band edges.", "caveats": ["Its base functional and its rule for d shells were kept here partly because the alternatives overshot measured gaps further, and this crystal may have been among those compared."]}, "caution": "Some of these results are doubtful; see the notes after them.", "values": {"band_gap_in_PBEsol-1/2_in_eV": 0, "excess_of_the_least_direct_gap_over_the_band_gap_in_PBEsol-1/2_in_eV": null}, "structure": {"cell": {"a": 3.771, "c": 16.34}, "sites": [["Cu", "2c", "1/3", "2/3", 0.25], ["Cu", "4f", "1/3", "2/3", 0.6071], ["S", "2d", "1/3", "2/3", 0.75], ["S", "4e", 0, 0, 0.0643]], "relaxed_in": "r²SCAN", "starting_structure": "a measured one from the Crystallography Open Database"}, "notes_on_the_results": {"notes": ["Band gap in PBEsol-1/2, by VASP, on the structure that r²SCAN gave: none, so it is a metal.", "In plain PBEsol, the valence top's projection on the atoms' orbitals is 50% Cu d and 46% S p. A quarter of an electron was taken from S 3p, since its atoms are bonded to corrected atoms and share the hole with them.", "The radii were scanned on a coarser k-mesh, where plain PBEsol gives no gap, and its bands overlap by at least 1.63 eV. With S 3p's potential cut off at any of 8 radii from 0.44 to 2.88 Å, there is no gap. With Cu 3d's potential cut off at any of 10 radii from 0.45 to 2.96 Å, there is no gap, so it was left out.", "With the correction, the projection is 57% Cu d and 40% S p at the valence top, and 76% Cu d and 19% S p at the conduction bottom. Both edges have much Cu d in them. The correction lowers all of a shell's orbitals alike, so the method is unreliable for such a gap.", "Band gap in r²SCAN itself, by our DFT code in the ground state: none, so it is a metal."], "on_the_method": {"caveats": ["With the correction, the projection is 57% Cu d and 40% S p at the valence top, and 76% Cu d and 19% S p at the conduction bottom. Both edges have much Cu d in them. The correction lowers all of a shell's orbitals alike, so the method is unreliable for such a gap."]}}, "run_times": {"this_calculation": ["VASP, PBEsol-1/2 ground state and band-edge search, with the coarser runs that choose the correction (12 atoms, 128 k-points): 17 min on 16 vCPUs (AMD EPYC)."]}}